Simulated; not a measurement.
{"formula": "Y4C2Te", "space_group": "Cmcm", "property": "Bader charges", "method": {"name": "r²SCAN, with Bader's analysis of the density", "program": "our DFT code", "known_error": "In our tests on over 100 crystals, our DFT code's and VASP's mean charges of an element differed by 0.01 e in the median, and by about 0.3 e at most, in perchlorates, where our DFT code's match a calculation with all the electrons."}, "notes": ["Sites are numbered by element in the order of the structure's list, and are given only where an element's atoms differ by 0.05 e or more.", "A Bader charge is not an oxidation state: in a salt it's usually smaller, and in an alloy it also counts how the atoms share the space.", "Our own script averages the atoms' charges, and gives any maximum of the density on a bond between two like atoms of a non-metal or metalloid to those atoms.", "Electrons between the atoms, as in an electride, count as an atom's unless the density has a maximum there.", "The values leave out spin–orbit coupling.", "The remaining notes are on the crystal's structure and ground state.", "r²SCAN can give a metal moments that are too large, or that the real one lacks, and can choose the wrong order."], "values": {"mean_charges_e": {"Y": 1.6, "C": -2.35, "Te": -1.59}, "charges_of_unlike_sites_e": {"Y1": 1.8, "Y2": 1.45, "Y3": 1.59}, "mean_basin_volumes_Å3": {"Y": 16.7, "C": 22.3, "Te": 38.6}, "electrons_outside_the_atoms_per_formula_unit": 0.13}, "structure": {"cell": {"a": 3.814, "b": 12.4, "c": 12.799}, "sites": [["Y", "4a", 0, 0, 0], ["Y", "4c", 0, 0.4185, 0.25], ["Y", "8f", 0, 0.257, 0.6023], ["C", "8f", 0, 0.3641, 0.0604], ["Te", "4c", 0, 0.109, 0.25]], "relaxed_in": "r²SCAN", "starting_structure": "a calculated one from the Alexandria database"}, "ground_state": {"method": "r²SCAN", "program": "our DFT code", "energy_above_hull_meV_per_atom": 26, "magnetic_order": "antiferromagnetic"}, "notes_on_the_results": {"notes": ["The density has maxima away from the nuclei, whose 0.13 electrons per formula unit belong to no atom."]}, "run_times": {"this_property": ["Our DFT code, r²SCAN single point with Bader charges (28 atoms, 162 k-points, spin-polarised): 85 s on 16 vCPUs (AMD EPYC)."]}}